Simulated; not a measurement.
{"formula": "NaPdSnO4", "space_group": "Imma", "property": "relaxed structure and formation energy", "method": {"name": "r²SCAN", "program": "dft", "known_error": "On oxides and halides in our tests, it missed measured formation enthalpies by 0.07 eV per atom and volumes by 1% on average. Its competing phases and elements may have used any of our builds. Put on one zero, their energies agreed within 0.13 meV per atom in nine of ten, but about one magnetic run in fifty ended in another state."}, "notes": ["A learned potential took the relaxation's first steps, and DFT finished it. No distortion of lower symmetry was looked for, except any that an order of spins or orbitals brings, so the crystal may be unstable against one.", "The values with spin–orbit coupling rest on a further run, with no atom moved and the spins started along c. All the others leave it out.", "The hull is built from a list of measured and predicted phases of these elements, in the same method. Most of those were relaxed by a learned potential and then loosely by DFT, which in a few left the potential's cell as it was.", "In our tests the cohesive energies of 22 transition metals missed by 0.4 eV per atom on average, and a compound carries its elements' errors in proportion.", "A label such as O1 counts that element's sites, in the structure's order.", "The formation energy is relative to bcc Na, fcc Pd (ferromagnetic in r²SCAN, unlike the real metal; the moments lower that metal by about 10 meV per Pd atom), grey Sn and O₂ molecules.", "Our list of phases has no other structure of this formula, so none was compared.", "Its gap is called direct or indirect in the zone of the magnetic cell, which is twice as large as the crystal's primitive cell and folds its bands.", "r²SCAN can choose the wrong magnetic order, or give one to a crystal that really has none."], "caution": "Some of these results are doubtful; see the notes after them.", "values": {"formation_energy_eV_per_atom": -1.351, "energy_above_hull_meV_per_atom": 83, "cohesive_energy_eV_per_atom": 4.18, "band_gap_eV": 0.67, "gap_is_direct": false, "least_direct_gap_eV": 0.76, "density_g_per_cm3": 5.63, "volume_Å3_per_atom": 13.16, "magnetic_order": "antiferromagnetic", "kind_of_order_is_decided_in_this_method": true, "net_moment_μB_per_formula_unit": 0.0, "formation_energy_with_spin_orbit_eV_per_atom": -1.349, "band_gap_with_spin_orbit_eV": 0.67, "dimensions_of_bonding": 3, "is_polar": false, "nearest_neighbours_Å": {"Pd–O": 2.06, "Sn–O": 2.07, "Na–O": 2.19}, "neighbours": {"Na": "4 O (2 at 2.19 and 2 at 2.26 Å) [NaO₄ tetrahedron]", "Pd": "6 O (4 at 2.06 and 2 at 2.34 Å)", "Sn": "6 O (4 at 2.07 and 2 at 2.11 Å) [SnO₆ octahedron, angles 82 to 98°]", "O1": "2 Pd at 2.06 Å, 1 Sn at 2.11 Å and 1 Na at 2.26 Å", "O2": "2 Sn at 2.07 Å, 1 Na at 2.19 Å and 1 Pd at 2.34 Å"}, "shortest_distances_of_other_pairs_Å": {"Pd–Pd": 3.1, "Sn–Sn": 3.13, "Pd–Sn": 3.24, "Na–Pd": 3.66, "Na–Sn": 3.71, "Na–Na": 3.79}, "lowest_mixture_of_other_formulas": [{"formula": "SnO2", "space_group": "P4_2/mnm", "share_of_atoms": 0.429, "formation_energy_eV_per_atom": -1.869, "structure_is_from": "the Materials Project"}, {"formula": "Na2PdO3", "space_group": "Fddd", "share_of_atoms": 0.343, "formation_energy_eV_per_atom": -1.252, "structure_is_by_analogy": true}, {"formula": "NaPd3O4", "space_group": "Pm-3n", "share_of_atoms": 0.229, "formation_energy_eV_per_atom": -0.891, "structure_is_from": "the Materials Project"}], "energy_above_that_mixture_meV_per_atom": 83}, "structure": {"cell": {"a": 6.207, "b": 6.263, "c": 9.477}, "sites": [["Na", "4e", 0, 0.25, 0.6355], ["Pd", "4c", 0.25, 0.25, 0.25], ["Sn", "4a", 0, 0, 0], ["O", "8h", 0, 0.0382, 0.2214], ["O", "8i", 0.2179, 0.25, 0.0036]], "relaxed_in": "r²SCAN", "before_relaxation": {"source": "a calculated one from the Alexandria database", "space_group": "Imma", "cell": {"a": 6.321, "b": 6.35, "c": 9.594}, "sites": [["Na", "4e", 0, 0.25, 0.6347], ["Pd", "4c", 0.25, 0.25, 0.25], ["Sn", "4a", 0, 0, 0], ["O", "8h", 0, 0.0387, 0.222], ["O", "8i", 0.2176, 0.25, 0.0033]]}}, "notes_on_the_results": {"notes": ["Through its 4 O, Na shares corners with 6 Pd and 6 Sn. Through its 6 O, Pd shares edges with 2 Pd and 4 Sn, and corners with 6 Na. Through its 6 O, Sn shares edges with 4 Pd and 2 Sn, and corners with 6 Na.", "Without a U, the gap in r²SCAN of a compound with moments on an open d shell can be several times too narrow."]}, "run_times": {"relaxation_and_ground_state": ["The learned potential PET-MAD, first guess at the structure, which DFT may not use (14 atoms): 12 s on 4 vCPUs (AMD EPYC).", "r²SCAN single point, 4 runs (14 atoms): from 9 s (5×5×5 k-mesh, light settings) to 20 s (5×5×5 k-mesh, spin-polarised, light settings) on 4 vCPUs (Intel Xeon), summing to 57 s.", "r²SCAN single point, 10 runs (spin-polarised): from 9 s (14 atoms, 200 k-points) to 27 s (28 atoms, 64 k-points, light settings) on 16 vCPUs (Intel Xeon), summing to 2.6 min.", "r²SCAN relaxation (14 atoms, 5×5×5 k-mesh, spin-polarised, 8 steps): 15 s on 16 vCPUs (Intel Xeon).", "r²SCAN single point with band energies, 4 runs (28 atoms, spin-polarised): from 17 s (36 k-points, bands at 14 k-points) to 41 s (100 k-points, bands at 68 k-points) on 16 vCPUs (Intel Xeon), summing to 99 s.", "r²SCAN+SOC single point with band energies (28 atoms, 36 k-points, bands at 14 k-points): 39 s on 16 vCPUs (Intel Xeon).", "Together these used 87 vCPU-minutes."]}}